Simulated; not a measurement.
{"formula": "Hf2N2S", "space_group": "Immm", "property": "point defect", "of": {"defect": "Dy on Hf's site"}, "method": {"name": "HSE06 supercell at one k-point, with the atoms held where r²SCAN left them after a search in PBEsol, and corrected for its size, with the 4f electrons of Dy held in the core, as many as Dy³⁺ has", "program": "VASP 6.6.1, with our DFT code for the band gap and the permittivities, and pydefect 0.10.1 for the correction", "known_error": "This sort of defect wasn't checked systematically, but donors' levels deeper than 0.1 eV were 0.3 eV from measured ones on average, and anion vacancies' 0.5 eV; any level at which the 4f shell of Dy gains or loses an electron is missing, and so is any charge that needs one."}, "notes": ["Charges from +1 to −1 were calculated, in a supercell of 60 atoms whose images lie 10.7 Å apart. There, at one mean-value k-point, away from Γ, VASP relaxed nine defect structures with PBEsol, and then, with r²SCAN, the best at each charge that the defect held. A relaxation stops, often at its first step in the second functional, once it is predicted to gain under 4 meV more in the first or 8 meV in the second, and that gain is counted. One that runs out of steps may have up to 50 meV left. The size correction (after Kumagai and Oba) uses a static permittivity of 11 to 45 by axis.", "The 4f electrons of Dy are held in the core, so any band edge, level or trapping that they would bring is left out.", "Only the nearest neighbours are listed, so longer bonds may be left out.", "The remaining notes are on the crystal's structure and ground state.", "A real form can lie above another if it is made at high pressure or temperature. DFT can also misrank two forms, as r²SCAN puts rutile above anatase, and hcp Co above bcc.", "The gap in r²SCAN is typically 20 to 30% too narrow, by our tests."], "caution": "Some of these results are doubtful; see the notes after them.", "values": {"host_band_gap_eV": 3.2, "stable_charges": [0, -1], "transition_levels": [{"charges": "0/-1", "above_valence_band_eV": 0.01, "below_conduction_band_eV": 3.19, "kind": "shallow acceptor"}]}, "structure": {"cell": {"a": 3.504, "b": 4.13, "c": 11.454}, "sites": [["Hf", "4i", 0, 0, 0.174], ["N", "4j", 0.5, 0, 0.2786], ["S", "2b", 0, 0.5, 0.5]], "relaxed_in": "r²SCAN", "starting_structure": "a calculated one from the Materials Project"}, "ground_state": {"method": "r²SCAN", "program": "our DFT code", "energy_above_hull_meV_per_atom": 44, "magnetic_order": "none"}, "notes_on_the_results": {"notes": ["VASP then ran HSE06 on two of the defect's structures and on the perfect cell, with the atoms held. Those are the states that were stable in r²SCAN or might become so, and the hybrid hasn't tested any other charge. The valence-band top is the perfect cell's highest level, moved by r²SCAN's step from its k-point to the true top, and the gap of 3.2 eV is HSE06's by our DFT code. These values leave out spin–orbit coupling, which hardly changes the ground state's gap.", "As the Fermi level rises through the gap, the defect's charge goes from 0 to −1. (0/−1) is shallow: no deeper state of its hole was found, and a hydrogen-like model with a calculated band mass of 0.53 free-electron masses binds it by roughly 0.015 eV. No positive state was found to be stable in the gap.", "Counting from the valence-band top, the study from r²SCAN's energies, in the same gap, has (0/−1) shallow, about 0.015 eV from the valence-band top by a hydrogen-like model.", "At a charge of −1, it has 4 N at 2.25 to 2.30 Å and 2 S at 2.69 Å, where Hf had 4 N at 2.13 Å and 2 S at 2.65 Å.", "In HSE06 some of the charge is in a band at a charge of 0, so that state is left out.", "These further numbers aren't settled. A state at a charge of 0 isn't counted, since some of the charge is in a band. If it is counted, then by HSE06's own states, at 0 and −1, (0/−1) lies 0.05 eV inside the valence band. The energy of so spread a hole depends on the cell. At its one k-point, the perfect crystal's highest filled level lies 0.31 eV below the valence-band top, and the hole gains up to 0.13 eV by exchange with itself.", "A shallow level's depth isn't the hybrid's own, since the model takes its mass and permittivity from the study in r²SCAN. HSE06 often makes so wide a gap too narrow, by a few tenths of an eV or, in the widest, by over 2 eV, so levels may lie further from one edge or both than is given, and one just inside the true gap may be missed.", "The remaining notes are on the crystal's structure and ground state.", "The crystal lies 44 meV per atom above another structure of this formula, one built by analogy with a form of Zr₂N₂S, in space group P6_3/mmc."]}, "run_times": {"this_property": ["Our DFT code, r²SCAN single point (5 atoms, 144 k-points): 6 s on 4 vCPUs (AMD EPYC).", "Our DFT code, HSE06 single point with band energies (5 atoms, 144 k-points, bands at 3 k-points): 44 s on 16 vCPUs (AMD EPYC).", "Our DFT code, r²SCAN single point with band energies (5 atoms, 243 k-points, bands at 4 k-points): 6 s on 4 vCPUs (AMD EPYC).", "Our DFT code, r²SCAN DFPT Γ-point phonons, permittivity and Born charges with their ground state (5 atoms, 200 k-points, further k-points of its own for the field's response): 25 s on 16 vCPUs (AMD EPYC).", "pydefect, finite-size charge corrections, 11 runs: 2 to 4 s each on 4 vCPUs (AMD EPYC), summing to 25 s.", "Its runs, timed or not, include those on the perfect crystal, and the semilocal search for the defect's structures."]}}